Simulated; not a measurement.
{"formula": "C18H28FeN14O2Se2", "space_group": "P-1", "property": "electric field gradients and quadrupole couplings", "method": {"name": "r²SCAN+rVV10", "program": "dft", "known_error": "In our tests on 74 crystals, 83 quadrupole couplings of various elements lay typically 10% from the measured ones, and within 25% four times in five, though small ones can be far off."}, "notes": ["The gradients are for atoms at rest. Vzz is the tensor's principal value of largest size. A coupling is the size of eQVzz/h, for the isotope's tabulated quadrupole moment Q (Stone, IAEA, INDC(NDS)-0833, 2021). A site's number counts its element's sites in the structure's order.", "Our tests had no ²H, and no ¹⁴N in a molecule. Where water or a CH₃, NH₃ or NH₄ group turns, a measured coupling is an average, and can be far smaller.", "The remaining notes are on the crystal's structure and ground state.", "The gap in r²SCAN+rVV10 is typically 20 to 30% too narrow, by our tests."], "caution": "Some of these results are doubtful; see the notes after them.", "structure": {"cell": {"a": 7.381, "b": 9.149, "c": 10.219, "alpha": 114.76, "beta": 91.77, "gamma": 96.06}, "sites": [["Fe", "1a", 0, 0, 0], ["C", "2i", 0.0758, 0.8258, 0.6904], ["C", "2i", 0.1502, 0.7047, 0.0013], ["C", "2i", 0.1571, 0.0793, 0.7696], ["C", "2i", 0.2648, 0.0824, 0.5398], ["C", "2i", 0.2983, 0.269, 0.1568], ["C", "2i", 0.3842, 0.049, 0.1409], ["C", "2i", 0.4082, 0.5038, 0.5322], ["C", "2i", 0.4259, 0.544, 0.6924], ["C", "2i", 0.4711, 0.0845, 0.5362], ["O", "2i", 0.0166, 0.5697, 0.3121], ["N", "2i", 0.0741, 0.8013, 0.9826], ["N", "2i", 0.0859, 0.9673, 0.8111], ["N", "2i", 0.1348, 0.8454, 0.5775], ["N", "2i", 0.1866, 0.0072, 0.6296], ["N", "2i", 0.2429, 0.1098, 0.1005], ["N", "2i", 0.4638, 0.2999, 0.2257], ["N", "2i", 0.4795, 0.8391, 0.7824], ["H", "2i", -0.0652, 0.4251, 0.7733], ["H", "2i", 0.0274, 0.7082, 0.6868], ["H", "2i", 0.0756, 0.6679, 0.3928], ["H", "2i", 0.1849, 0.2088, 0.8353], ["H", "2i", 0.1962, 0.0146, 0.4312], ["H", "2i", 0.2272, 0.2052, 0.5834], ["H", "2i", 0.2222, 0.3603, 0.1503], ["H", "2i", 0.2922, 0.5471, 0.735], ["H", "2i", 0.3211, 0.387, 0.4775], ["H", "2i", 0.3347, 0.5932, 0.5153], ["H", "2i", 0.3877, 0.922, 0.1128], ["H", "2i", 0.4636, 0.8509, 0.3533], ["H", "2i", 0.4832, 0.8446, 0.5232], ["H", "2i", 0.4948, 0.455, 0.7133], ["Se", "2i", 0.2889, 0.5745, 0.0357]], "relaxed_in": "r²SCAN+rVV10", "starting_structure": "a measured one from the Crystallography Open Database"}, "values": {"sites": {"Fe": {"Vzz_1e21_V_per_m2": -1.55, "asymmetry": 0.23}, "C1": {"Vzz_1e21_V_per_m2": -2.22, "asymmetry": 0.42}, "C2": {"Vzz_1e21_V_per_m2": -2.9, "asymmetry": 0.05}, "C3": {"Vzz_1e21_V_per_m2": -2.1, "asymmetry": 0.12}, "C4": {"Vzz_1e21_V_per_m2": 3.76, "asymmetry": 0.18}, "C5": {"Vzz_1e21_V_per_m2": -2.2, "asymmetry": 0.2}, "C6": {"Vzz_1e21_V_per_m2": -2.22, "asymmetry": 0.35}, "C7": {"Vzz_1e21_V_per_m2": -0.62, "asymmetry": 0.94}, "C8": {"Vzz_1e21_V_per_m2": 3.85, "asymmetry": 0.31}, "C9": {"Vzz_1e21_V_per_m2": 0.87, "asymmetry": 0.95}, "O": {"Vzz_1e21_V_per_m2": -14.2, "asymmetry": 0.83, "isotope": "17O", "quadrupole_coupling_size_MHz": 8.81, "highest_NQR_line_MHz": 2.4}, "N1": {"Vzz_1e21_V_per_m2": -3.17, "asymmetry": 0.07, "Vzz_axis": "towards a neighbouring C", "isotope": "14N", "quadrupole_coupling_size_MHz": 1.57, "highest_NQR_line_MHz": 1.2}, "N2": {"Vzz_1e21_V_per_m2": -4.86, "asymmetry": 0.47, "Vzz_axis": "at 53° to its shortest bond (to C)", "isotope": "14N", "quadrupole_coupling_size_MHz": 2.4, "highest_NQR_line_MHz": 2.08}, "N3": {"Vzz_1e21_V_per_m2": -8.19, "asymmetry": 0.96, "Vzz_axis": "at 33° to its shortest bond (to C)", "isotope": "14N", "quadrupole_coupling_size_MHz": 4.05, "highest_NQR_line_MHz": 4.01}, "N4": {"Vzz_1e21_V_per_m2": -5.98, "asymmetry": 0.68, "Vzz_axis": "at 90° to its shortest bond (to C)", "isotope": "14N", "quadrupole_coupling_size_MHz": 2.96, "highest_NQR_line_MHz": 2.72}, "N5": {"Vzz_1e21_V_per_m2": -4.64, "asymmetry": 0.5, "Vzz_axis": "at 52° to its shortest bond (to C)", "isotope": "14N", "quadrupole_coupling_size_MHz": 2.29, "highest_NQR_line_MHz": 2.01}, "N6": {"Vzz_1e21_V_per_m2": -5.55, "asymmetry": 0.71, "Vzz_axis": "at 88° to its shortest bond (to C)", "isotope": "14N", "quadrupole_coupling_size_MHz": 2.74, "highest_NQR_line_MHz": 2.54}, "N7": {"Vzz_1e21_V_per_m2": -9.07, "asymmetry": 0.72, "Vzz_axis": "at 34° to its shortest bond (to C)", "isotope": "14N", "quadrupole_coupling_size_MHz": 4.48, "highest_NQR_line_MHz": 4.17}, "H1": {"Vzz_1e21_V_per_m2": 4.03, "asymmetry": 0.11, "isotope": "2H", "quadrupole_coupling_size_MHz": 0.279, "highest_NQR_line_MHz": 0.217}, "H2": {"Vzz_1e21_V_per_m2": 2.74, "asymmetry": 0.09, "isotope": "2H", "quadrupole_coupling_size_MHz": 0.189, "highest_NQR_line_MHz": 0.146}, "H3": {"Vzz_1e21_V_per_m2": 3.66, "asymmetry": 0.13, "isotope": "2H", "quadrupole_coupling_size_MHz": 0.253, "highest_NQR_line_MHz": 0.198}, "H4": {"Vzz_1e21_V_per_m2": 2.77, "asymmetry": 0.1, "isotope": "2H", "quadrupole_coupling_size_MHz": 0.191, "highest_NQR_line_MHz": 0.148}, "H5": {"Vzz_1e21_V_per_m2": 2.69, "asymmetry": 0.07, "isotope": "2H", "quadrupole_coupling_size_MHz": 0.186, "highest_NQR_line_MHz": 0.142}, "H6": {"Vzz_1e21_V_per_m2": 2.64, "asymmetry": 0.08, "isotope": "2H", "quadrupole_coupling_size_MHz": 0.182, "highest_NQR_line_MHz": 0.14}, "H7": {"Vzz_1e21_V_per_m2": 2.83, "asymmetry": 0.09, "isotope": "2H", "quadrupole_coupling_size_MHz": 0.195, "highest_NQR_line_MHz": 0.151}, "H8": {"Vzz_1e21_V_per_m2": 2.61, "asymmetry": 0.06, "isotope": "2H", "quadrupole_coupling_size_MHz": 0.18, "highest_NQR_line_MHz": 0.138}, "H9": {"Vzz_1e21_V_per_m2": 2.74, "asymmetry": 0.03, "isotope": "2H", "quadrupole_coupling_size_MHz": 0.189, "highest_NQR_line_MHz": 0.144}, "H10": {"Vzz_1e21_V_per_m2": 2.69, "asymmetry": 0.04, "isotope": "2H", "quadrupole_coupling_size_MHz": 0.186, "highest_NQR_line_MHz": 0.141}, "H11": {"Vzz_1e21_V_per_m2": 2.87, "asymmetry": 0.08, "isotope": "2H", "quadrupole_coupling_size_MHz": 0.198, "highest_NQR_line_MHz": 0.153}, "H12": {"Vzz_1e21_V_per_m2": 2.62, "asymmetry": 0.04, "isotope": "2H", "quadrupole_coupling_size_MHz": 0.181, "highest_NQR_line_MHz": 0.138}, "H13": {"Vzz_1e21_V_per_m2": 2.67, "asymmetry": 0.04, "isotope": "2H", "quadrupole_coupling_size_MHz": 0.184, "highest_NQR_line_MHz": 0.14}, "H14": {"Vzz_1e21_V_per_m2": 2.66, "asymmetry": 0.09, "isotope": "2H", "quadrupole_coupling_size_MHz": 0.184, "highest_NQR_line_MHz": 0.142}, "Se": {"Vzz_1e21_V_per_m2": 57.2, "asymmetry": 0.01}}}, "ground_state": {"method": "r²SCAN+rVV10", "program": "dft", "energy_above_hull_meV_per_atom": 198, "magnetic_order": "none"}, "notes_on_the_results": {"notes": ["By Löwdin's projections, N3's p orbital along the axis of Vzz holds 1.52 electrons, and the two across it 1.14 each on average; N4's p orbital along the axis of Vzz holds 1.45 electrons, and the two across it 1.14 each on average; N7's p orbital along the axis of Vzz holds 1.55 electrons, and the two across it 1.12 each on average. These counts move charge from anions to cations, so they compare only between sites with like neighbours, and to about 0.03 electron. In our tests such counts followed large changes of a gradient, but not always those of about 10%.", "Where the asymmetry is near 1, Vzz's sign and axis say little.", "The remaining notes are on the crystal's structure and ground state.", "Its volume ends 10% smaller than in the measured structure from which it began. The calculation leaves out thermal and zero-point expansion.", "An atom of Fe has a shortest bond of 1.89 Å, against 2.14 in the starting structure. So it may have ended in a lower spin state than the real crystal's, and then the structure, moments and gap aren't the real one's."]}, "run_times": {"this_property": ["r²SCAN+rVV10 single point with electric field gradients (65 atoms, 60 k-points): 36 s on 16 vCPUs (AMD EPYC).", "r²SCAN+rVV10 single point (65 atoms, 60 k-points): 39 s on 16 vCPUs (AMD EPYC).", "Together these used 20 vCPU-minutes."]}}